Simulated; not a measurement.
{"formula": "AgVO2(IO3)2", "space_group": "Pccn", "property": "a calculation that gave no result", "of": "relaxed structure and ground state", "method": {"name": "PBEsol", "program": "VASP 6.6.1", "in_general": "The crystal is relaxed with density functional theory in VASP, a plane-wave PAW code, using PBEsol, a GGA functional, with spin. DFT starts from a learned potential's guess (PET-MAD or PET-OMat) where that lies near the starting structure, and from the starting structure too where the guess goes far. A few collinear magnetic orders are tried wherever a moment survives, and the relaxation keeps the starting symmetry unless such an order lowers it. All this is at 0 K, for perfectly ordered crystals, without zero-point energy, spin–orbit coupling, a Hubbard U or long-range dispersion forces. VASP gives the energies, forces and stresses, and our own optimiser moves the atoms and the cell, with the stress corrected for the finite cutoff."}, "notes": ["Its times may leave out other runs that it had begun."], "structure": {"relaxed_in": null, "starting_structure": "a measured one from the Crystallography Open Database", "before_relaxation": {"space_group": "Pccn", "cell": {"a": 10.709, "b": 17.599, "c": 14.286}, "sites": [["Ag", "8e", 0.2408, 0.135, 0.2419], ["Ag", "8e", 0.2472, 0.1305, 0.0127], ["V", "8e", 0.2363, 0.605, 0.2347], ["V", "8e", 0.2375, 0.6113, 0.9906], ["I", "8e", 0.0036, 0.5125, 0.3763], ["I", "8e", 0.014, 0.217, 0.6242], ["I", "8e", 0.0176, 0.7065, 0.6231], ["I", "8e", 0.0403, 0.0181, 0.3755], ["O", "8e", 0.0689, 0.1196, 0.6229], ["O", "8e", 0.0716, 0.1034, 0.1226], ["O", "8e", 0.1015, 0.1341, 0.8796], ["O", "8e", 0.1036, 0.1126, 0.3793], ["O", "8e", 0.107, 0.2466, 0.7253], ["O", "8e", 0.1085, 0.6657, 0.7213], ["O", "8e", 0.1101, 0.2498, 0.0274], ["O", "8e", 0.112, 0.5272, 0.2759], ["O", "8e", 0.1161, 0.5231, 0.4722], ["O", "8e", 0.1189, 0.6729, 0.5283], ["O", "8e", 0.1263, 0.6679, 0.024], ["O", "8e", 0.1288, 0.5194, 0.9771], ["O", "8e", 0.1345, 0.5142, 0.778], ["O", "8e", 0.1404, 0.674, 0.2209], ["O", "8e", 0.242, 0.6294, 0.8755], ["O", "8e", 0.2495, 0.5663, 0.1263]]}}, "notes_on_the_results": {"notes": ["It was stopped before it finished."]}, "run_times": {"this_calculation": ["The learned potential PET-OMat, first guess at the structure, which DFT may not use (192 atoms): 44 s on 4 vCPUs (AMD EPYC).", "VASP, PBEsol single point, 2 runs (192 atoms, spin-polarised, light settings): 4.0 h (2 k-points) and 5.9 h (4 k-points) on 32 vCPUs.", "The learned potential PET-OMat, finite-difference Hessian to precondition DFT's relaxation, 2 runs (192 atoms): 94 to 99 s each on 4 vCPUs (AMD EPYC).", "VASP, PBEsol relaxation, unfinished, 2 runs (192 atoms): 5.0 h (4 k-points) and 10 h (2 k-points) on 32 vCPUs (AMD EPYC).", "Together these used 797 vCPU-hours."]}}